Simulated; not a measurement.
{"formula": "IrSe2", "space_group": "Pnma", "property": "relaxed structure and ground state", "method": {"name": "LAK", "program": "VASP 6.6.1", "in_general": "The crystal is relaxed with density functional theory in VASP, a plane-wave PAW code, using LAK, a meta-GGA functional, with spin. DFT starts from a learned potential's guess (PET-MAD or PET-OMat) where that lies near the starting structure, and from the starting structure too where the guess goes far. A few collinear magnetic orders are tried wherever a moment survives, and the relaxation keeps the starting symmetry unless such an order lowers it. All this is at 0 K, for perfectly ordered crystals, without zero-point energy, spin–orbit coupling, a Hubbard U or long-range dispersion forces. VASP gives the energies, forces and stresses, and our own optimiser moves the atoms and the cell, with the stress corrected for the finite cutoff."}, "values": {"volume_Å3_per_atom": 20.56, "density_g_per_cm3": 9.43, "formation_energy_eV_per_atom": -0.387, "band_gap_eV": 0.35, "least_direct_gap_eV": 0.79, "magnetic_order": "none"}, "structure": {"cell": {"a": 21.389, "b": 3.807, "c": 6.059}, "sites": [["Ir", "4c", 0.0763, 0.25, 0.0687], ["Ir", "4c", 0.3044, 0.25, 0.0517], ["Se", "4c", 0.1231, 0.25, 0.4479], ["Se", "4c", 0.2623, 0.25, 0.6759], ["Se", "4c", 0.3609, 0.25, 0.4262], ["Se", "4c", 0.4905, 0.25, 0.7204]], "relaxed_in": "LAK", "starting_structure": "a measured one from the Crystallography Open Database", "before_relaxation": {"space_group": "Pnma", "cell": {"a": 20.94, "b": 3.74, "c": 5.93}, "sites": [["Ir", "4c", 0.076, 0.25, 0.073], ["Ir", "4c", 0.304, 0.25, 0.058], ["Se", "4c", 0.121, 0.25, 0.455], ["Se", "4c", 0.263, 0.25, 0.676], ["Se", "4c", 0.363, 0.25, 0.426], ["Se", "4c", 0.493, 0.25, 0.73]]}}, "measured": ["Measured at an unlisted temperature: a = 20.940 Å, b = 3.740 Å and c = 5.930 Å (Wyckoff, Crystal Structures, volume 1, 1963; COD 9009096). The relaxed volume is 6.2% larger. In the measured cell, the relaxed fractional coordinates put every atom within 0.08 Å of its measured place."], "notes_on_the_results": {"notes": ["Relaxed IrSe₂: space group Pnma, 24 atoms in the primitive cell, 20.56 Å³ per atom, 9.43 g/cm³", "Neighbours: Ir1 has 6 Se at 2.48 to 2.55 Å [IrSe₆ octahedron, angles 81 to 100°]. Ir2 has 6 Se at 2.45 to 2.57 Å [IrSe₆ octahedron, angles 81 to 99°]. Se1 has 3 Ir (1 at 2.51 and 2 at 2.53 Å). Se2 has 3 Ir (1 at 2.45 and 2 at 2.50 Å) and 1 Se at 2.59 Å. Se3 has 3 Ir (2 at 2.48 and 1 at 2.57 Å) and 1 Se at 2.59 Å. Se4 has 3 Ir (1 at 2.54 and 2 at 2.55 Å). The shortest Ir–Ir distance is 3.81 Å.", "Formation energy: −0.387 eV per atom, from fcc Ir (space group Fm-3m) and trigonal Se (space group P3_121).", "Magnetism: no moments survive from a start with parallel spins.", "Band gap (LAK): 0.35 eV, indirect, from a point near k = (0.08, 0.15, 0.02) to the zone-boundary point k = (0, 0.5, 0.5). The least direct gap is 0.79 eV, at a point near k = (0, 0, 0.1). Here k is in the reciprocal axes of the conventional cell."]}, "run_times": {"this_calculation": ["VASP, LAK single point (24 atoms, 15 k-points, spin-polarised, light settings): 7.5 min on 4 vCPUs (Intel Xeon).", "VASP, LAK single point, 2 runs (24 atoms): 8.4 min (48 k-points) and 17 min (96 k-points) on 16 vCPUs.", "The learned potential PET-OMat, finite-difference Hessian to precondition DFT's relaxation (24 atoms): 9 s on 4 vCPUs (Intel Xeon).", "VASP, LAK relaxation (24 atoms, 24 k-points, 5 steps): 14 min on 16 vCPUs (AMD EPYC).", "VASP, LAK single point with band energies (24 atoms, 48 k-points, bands at 96 k-points): 32 min on 16 vCPUs (AMD EPYC).", "Together these used 20 vCPU-hours."]}}